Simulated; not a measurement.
{"formula": "La6Mg5Bi", "space_group": "Cmmm", "property": "Bader charges", "method": {"name": "r²SCAN, with Bader's analysis of the density", "program": "our DFT code", "known_error": "In our tests on over 100 crystals, our DFT code's and VASP's mean charges of an element differed by 0.01 e in the median, and by about 0.3 e at most, in perchlorates, where our DFT code's match a calculation with all the electrons."}, "notes": ["Sites are numbered by element in the order of the structure's list, and are given only where an element's atoms differ by 0.05 e or more.", "A Bader charge is not an oxidation state: in a salt it's usually smaller, and in an alloy it also counts how the atoms share the space.", "Our own script averages the atoms' charges, and gives any maximum of the density on a bond between two like atoms of a non-metal or metalloid to those atoms.", "Electrons between the atoms, as in an electride, count as an atom's unless the density has a maximum there.", "The values leave out spin–orbit coupling."], "values": {"mean_charges_e": {"La": 0.78, "Mg": -0.59, "Bi": -1.75}, "charges_of_unlike_sites_e": {"La1": 0.87, "La2": 0.74, "Mg1": -0.56, "Mg2": -0.66, "Mg3": -0.54}, "mean_basin_volumes_Å3": {"La": 31.3, "Mg": 29.4, "Bi": 44.9}}, "structure": {"cell": {"a": 5.666, "b": 17.094, "c": 7.846}, "sites": [["La", "4k", 0, 0, 0.2533], ["La", "8n", 0, 0.3333, 0.2422], ["Mg", "2b", 0.5, 0, 0], ["Mg", "4i", 0, 0.1636, 0], ["Mg", "4j", 0, 0.1776, 0.5], ["Bi", "2c", 0.5, 0, 0.5]], "relaxed_in": "r²SCAN", "starting_structure": "a calculated one from the Alexandria database"}, "ground_state": {"method": "r²SCAN", "program": "our DFT code", "energy_above_hull_meV_per_atom": 51, "magnetic_order": "none"}, "repeats": [{"of": "Bader's analysis", "report": ["The program critic2 divided VASP's r²SCAN density of our DFT code's structure among the atoms by Bader's method.", "Bader charges, in e, as each element's mean: La +0.78, Mg −0.58 and Bi −1.75.", "Where an element's atoms differ, their charges by site are: La1 +0.86, La2 +0.73, Mg1 −0.55, Mg2 −0.65 and Mg3 −0.53."]}], "run_times": {"this_property": ["Our DFT code, r²SCAN single point with Bader charges (12 atoms, 240 k-points): 17 s on 16 vCPUs (AMD EPYC)."]}}